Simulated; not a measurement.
{"formula": "Cs3Mo2I9", "space_group": "P6_3/mmc", "property": "orbital make-up of the electronic states", "method": {"name": "r²SCAN+U+rVV10 (U = 2.7 eV on Mo), with Löwdin's projections of the states", "program": "our DFT code", "known_error": "In our tests on eleven compounds of Cr to Ni, VASP's U, which acts on other orbitals than our DFT code's, gave the d states 1 to 9 points more of the valence edge, in one made the lowest empty state another band's, and moved the d states' centre up by up to 0.4 eV and the anion's p down by up to 0.6 in the five where those were compared, while another choice of orbitals often changes a share by 10 to 60% of itself."}, "notes": ["Our DFT code projects the states on free atoms' orbitals, made orthogonal by Löwdin's method, and our own script averages over energy, so counts and shares are approximate.", "A shell's centre is the mean energy of the middle 80% of its filled states, over all its element's atoms, and its marks are the means around their 10% and 90% points. Its count includes its share of the bonds, so a formally empty shell has one too.", "Energies are from the valence-band top, and states are counted down to −17 eV. A shell may have gaps between its marks, so its centre is a mean and needn't be a level. Weight in a distant band can pull a mark far out, and the centre too.", "The U lowers the filled states of the shell that it acts on and raises the empty ones, so these figures depend on its size.", "The shares of the highest filled and the lowest empty state are means over any states that are degenerate with them. Those within 0.3 eV can differ, since a flatter band nearby can outweigh that state.", "The rest of the states lies in shells that aren't named, such as most elements' outer s, or in no orbital, as between the atoms. Most metals' empty p shells aren't projected on, so their neighbours' counts and shares take in part of that weight.", "The empty d shell of Cs isn't projected on, so the other atoms' shares take in part of that weight.", "These states are calculated without spin–orbit coupling, which would split Cs 5p and I 5p.", "The remaining notes are on the crystal's structure and ground state.", "r²SCAN+U+rVV10 can choose the wrong magnetic order, or give one to a crystal that really has none."], "caution": "The crystal's structure or ground state is in some doubt; see the notes after the results.", "values": {"filled_shells": {"Cs 5p": {"electrons_per_atom": 6.0, "centre_eV": -7.51, "lower_mark_eV": -7.6, "upper_mark_eV": -7.4}, "Mo 4d": {"electrons_per_atom": 4.8, "centre_eV": -2.7, "lower_mark_eV": -4.7, "upper_mark_eV": -0.7}, "I 5p": {"electrons_per_atom": 5.4, "centre_eV": -1.59, "lower_mark_eV": -3.3, "upper_mark_eV": -0.3}}, "shares_within_0.3_eV_of_the_valence_band_top_percent": {"I 5p": 94, "Mo 4d": 5, "the rest": 1}, "shares_within_0.3_eV_of_the_conduction_band_bottom_percent": {"Mo 4d": 53, "I 5p": 38, "the rest": 9}, "shares_of_the_highest_filled_state_percent": {"I 5p": 100}, "shares_of_the_lowest_empty_state_percent": {"Mo 4d": 55, "I 5p": 35, "the rest": 10}}, "structure": {"cell": {"a": 8.124, "c": 20.361}, "sites": [["Cs", "2b", 0, 0, 0.25], ["Cs", "4f", "1/3", "2/3", 0.0709], ["Mo", "4f", "1/3", "2/3", 0.663], ["I", "6h", 0.5035, 0.007, 0.25], ["I", "12k", 0.169, 0.338, 0.5872]], "relaxed_in": "r²SCAN+U+rVV10 (U = 2.7 eV on Mo)", "starting_structure": "a measured one from the Crystallography Open Database"}, "ground_state": {"method": "r²SCAN+U+rVV10", "program": "our DFT code", "energy_above_hull_meV_per_atom": 0, "magnetic_order": "antiferromagnetic"}, "notes_on_the_results": {"notes": ["The highest energy at which Cs 5p holds most of the states is −7.39 eV, and the next band begins 2.90 eV above that.", "The remaining notes are on the crystal's structure and ground state.", "A U works against bonds between atoms of Mo or W, and favours moments in their place. In this crystal, atoms of Mo or W have moments, and their polyhedra share edges or faces. Not all such neighbours really bond. But if these do, their moments, their couplings and the gap may be false, and a form with shorter bonds may be more stable.", "The ground state's band edges weren't searched for again with spin–orbit coupling, so its gap with that may be too wide.", "The gap in r²SCAN+U+rVV10 may be too narrow, but a U on Mo or W can also open a gap in a crystal that is really a metal."]}, "run_times": {"this_property": ["Our DFT code, r²SCAN+U+rVV10 single point with density of states (56 atoms, 3×3×3 k-mesh, 84-point k-mesh for the density of states, spin-polarised): 14 min on 32 vCPUs (Intel Xeon)."]}}